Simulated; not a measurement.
{"formula": "CoNi2InC", "space_group": "P4/mmm", "property": "relaxed structure and formation energy", "method": {"name": "r²SCAN", "program": "dft", "known_error": "On magnetic metals in our tests, it missed measured formation enthalpies by 0.08 eV per atom and volumes by 2% on average. Its competing phases and elements may have used any of our builds. Put on one zero, their energies agreed within 0.13 meV per atom in nine of ten, but about one magnetic run in fifty ended in another state."}, "notes": ["A learned potential took the relaxation's first steps, and DFT finished it. No distortion of lower symmetry was looked for, except any that an order of spins or orbitals brings, so the crystal may be unstable against one.", "The hull is built from a list of measured and predicted phases of these elements, in the same method. Most of those were relaxed by a learned potential and then loosely by DFT, which in a few left the potential's cell as it was.", "In our tests the cohesive energies of 22 transition metals missed by 0.4 eV per atom on average, and a compound carries its elements' errors in proportion.", "The states at the Fermi level are averaged over about 0.1 eV.", "Our list of phases has no other structure of this formula, so none was compared.", "r²SCAN puts the magnetic metals Cr, Fe and Co too low in energy beside many of their compounds, so one that has been made can seem unstable, most of all where that element is among its competing phases. In our tests, the formation energies of CoSb, Co₂P, Zr₂Co, HfCo₂, FeGe, FeSi and Cr₃Si lay about 0.1 to 0.2 eV per atom above measured ones, but those of Pt's alloys with Cr or Fe (CrPt₃, FePt, FePt₃ and Fe₃Pt) lay about as far below.", "r²SCAN can give a metal moments that are too large, or that the real one lacks, and can choose the wrong order."], "structure": {"cell": {"a": 3.857, "c": 3.796}, "sites": [["Co", "1a", 0, 0, 0], ["Ni", "2e", 0, 0.5, 0.5], ["In", "1c", 0.5, 0.5, 0], ["C", "1b", 0, 0, 0.5]], "relaxed_in": "r²SCAN", "before_relaxation": {"source": "a calculated one from the Alexandria database", "space_group": "P4/mmm", "cell": {"a": 3.887, "c": 3.809}, "sites": [["Co", "1a", 0, 0, 0], ["Ni", "2e", 0, 0.5, 0.5], ["In", "1c", 0.5, 0.5, 0], ["C", "1b", 0, 0, 0.5]]}}, "values": {"formation_energy_eV_per_atom": 0.0, "energy_above_hull_meV_per_atom": 98, "cohesive_energy_eV_per_atom": 4.81, "band_gap_eV": 0.0, "states_at_fermi_level_per_eV_per_atom": 0.43, "unenhanced_sommerfeld_coefficient_mJ_per_K2_per_mol_of_atoms": 1.02, "density_g_per_cm3": 8.91, "volume_Å3_per_atom": 11.29, "magnetic_order": "ferromagnetic", "kind_of_order_is_decided_in_this_method": true, "net_moment_μB_per_formula_unit": 1.41, "dimensions_of_bonding": 3, "is_polar": false, "nearest_neighbours_Å": {"Co–C": 1.9, "Ni–C": 1.93, "Ni–In": 2.71}, "neighbours": {"Co": "2 C at 1.90 Å (180° apart), 8 Ni at 2.71 Å and 4 In at 2.73 Å", "Ni": "2 C at 1.93 Å (180° apart), 4 Co at 2.71 Å, 4 In at 2.71 Å and 4 Ni at 2.73 Å", "In": "8 Ni at 2.71 Å and 4 Co at 2.73 Å [cuboctahedron]", "C": "2 Co at 1.90 Å and 4 Ni at 1.93 Å [CCo₂Ni₄ octahedron]"}, "shortest_distances_of_other_pairs_Å": {"Co–Co": 3.8, "In–In": 3.8}, "lowest_mixture_of_other_formulas": [{"formula": "CoNi", "space_group": "Pmma", "share_of_atoms": 0.4, "formation_energy_eV_per_atom": -0.024, "structure_is_from": "our own calculations"}, {"formula": "NiIn", "space_group": "P6/mmm", "share_of_atoms": 0.4, "formation_energy_eV_per_atom": -0.222, "structure_is_from": "the Materials Project"}, {"formula": "C", "share_of_atoms": 0.2}], "energy_above_that_mixture_meV_per_atom": 98}, "notes_on_the_results": {"notes": ["The formation energy is relative to ferromagnetic fcc Co (lower in r²SCAN than its usual form), ferromagnetic fcc Ni, tetragonal In and graphite."]}, "run_times": {"relaxation_and_ground_state": ["The learned potential PET-OMat, first guess at the structure, which DFT may not use (5 atoms): 11 s on 4 vCPUs (AMD EPYC).", "r²SCAN single point, 13 runs: from 6 s (5 atoms, 150 k-points, spin-polarised) to 46 s (10 atoms, 784 k-points, spin-polarised) on 4 vCPUs (AMD EPYC), summing to 3.8 min.", "r²SCAN single point (20 atoms, 196 k-points, spin-polarised, light settings): 13 s on 16 vCPUs (AMD EPYC).", "r²SCAN relaxation (5 atoms, 640 k-points, spin-polarised, 5 steps): 15 s on 4 vCPUs (AMD EPYC).", "r²SCAN relaxation, 3 runs (10 atoms, spin-polarised): from 14 s (320 k-points, 5 steps) to 19 s (320 k-points, 6 steps) on 16 vCPUs (AMD EPYC), summing to 49 s.", "r²SCAN single point with band energies (5 atoms, 1,458 k-points, bands at 322 k-points, spin-polarised): 11 s on 16 vCPUs (AMD EPYC).", "Together these used 36 vCPU-minutes."]}}